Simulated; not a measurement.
{"formula": "Sm2O2Se", "space_group": "P-3m1", "property": "relaxed structure and formation energy", "method": {"name": "r²SCAN", "program": "our DFT code", "known_error": "On compounds of trivalent lanthanides with 4f in the core in our tests, it missed measured volumes by 1.5% and five formation enthalpies by 0.1 eV per atom on average. Its competing phases and elements may have used any of our builds. Put on one zero, their energies agreed within 0.13 meV per atom in nine of ten, but about one magnetic run in fifty ended in another state."}, "notes": ["A learned potential took the relaxation's first steps, and DFT finished it. No distortion of lower symmetry was looked for, except any that an order of spins or orbitals brings, so the crystal may be unstable against one.", "The hull is built from a list of measured and predicted phases of these elements, in the same method. Most of those were relaxed by a learned potential and then loosely by DFT, which in a few left the potential's cell as it was.", "Sm is calculated as trivalent, with its 4f electrons held in the core, so their moment and levels are left out. Its PAW file is pslibrary's, regenerated with an added f projector that was set by agreement with VASP.", "The gap in r²SCAN is usually too narrow, unless a real 4f level lies inside it."], "caution": "Some of these results are doubtful; see the notes after them.", "structure": {"cell": {"a": 3.935, "c": 6.943}, "sites": [["Sm", "2d", "1/3", "2/3", 0.2895], ["O", "2d", "1/3", "2/3", 0.6254], ["Se", "1a", 0, 0, 0]], "relaxed_in": "r²SCAN", "before_relaxation": {"source": "a measured one from the Crystallography Open Database", "space_group": "P-3m1", "cell": {"a": 3.916, "c": 6.912}, "sites": [["Sm", "2d", "1/3", "2/3", 0.29], ["O", "2d", "1/3", "2/3", 0.62], ["Se", "1a", 0, 0, 0]]}}, "values": {"formation_energy_eV_per_atom": -3.364, "energy_above_hull_meV_per_atom": 0, "band_gap_eV": 2.5, "gap_is_direct": false, "least_direct_gap_eV": 3.0, "density_g_per_cm3": 7.34, "volume_Å3_per_atom": 18.62, "magnetic_order_without_4f_moments": "none", "dimensions_of_bonding": 3, "is_polar": false, "nearest_neighbours_Å": {"Sm–O": 2.33, "Sm–Se": 3.03}, "neighbours": {"Sm": "4 O (1 at 2.33 and 3 at 2.35 Å) and 3 Se at 3.03 Å", "O": "4 Sm (1 at 2.33 and 3 at 2.35 Å)", "Se": "6 Sm at 3.03 Å"}, "shortest_distances_of_other_pairs_Å": {"Sm–Sm": 3.7}, "lowest_mixture_of_other_formulas": [{"formula": "Sm2O3", "space_group": "Ia-3", "share_of_atoms": 0.5, "formation_energy_eV_per_atom": -3.724, "structure_is_from": "the Materials Project"}, {"formula": "Sm2OSe2", "space_group": "P2_1/c", "share_of_atoms": 0.5, "formation_energy_eV_per_atom": -2.776, "structure_is_from": "the Materials Project"}], "energy_above_that_mixture_meV_per_atom": -115}, "measured": ["Measured at an unlisted temperature: a = 3.916 Å and c = 6.912 Å (Eick, Acta Crystallographica 13, 161, 1960; COD 2310834). The relaxed volume is 1.4% larger. In the measured cell, the relaxed fractional coordinates put every atom within 0.04 Å of its measured place.", "Measured: volume 18.36 Å³/atom (diffraction)."], "notes_on_the_results": {"notes": ["Through its 4 O and 3 Se, Sm shares edges with 12 Sm, and corners with 3 Sm.", "The formation energy is relative to rhombohedral Sm (with weak antiferromagnetic 5d moments in r²SCAN; another order or stacking of that metal may lie slightly lower), O₂ molecules and trigonal Se.", "Learned potentials relaxed some other structures of this formula and put them higher, and DFT didn't calculate them, so one may still be lower. The nearest is in space group I4/mmm, and is estimated to lie about 20 meV per atom higher.", "The relaxed crystal is itself among the listed phases, one from the Materials Project, and the Materials Project or the COD lists a sample in its space group.", "Formation energies here have false steps from one lanthanide to the next. In our tests against measurement, and relative to La₂O₃, the sesquioxides in plain r²SCAN are bound too weakly by 0.4 eV for each Pr, 0.25 for Nd and 0.1 for Sm, and too strongly for Tb to Tm. The steps are smaller in alloys. The energy above the hull mostly cancels these steps. These calculations overstate the lanthanides' contraction. In our r²SCAN tests against measured cells, insulators' volumes were typically 2% too large with Pr or Nd and 1 to 2% too small with Dy to Tm, against 0.5% too large with Y, La or Lu. Sm's empty 4f level may really lie below the conduction band, and narrow the gap.", "No moments survive from a start with parallel spins.", "The band gap is indirect, from A to K. The least direct gap lies at Γ."]}, "run_times": {"relaxation_and_ground_state": ["Our DFT code, r²SCAN single point, 2 runs (5 atoms): 6 s (144 k-points, spin-polarised) and 6 s (450 k-points) on 4 vCPUs (AMD EPYC).", "Our DFT code, r²SCAN relaxation (5 atoms, 144 k-points, 6 steps): 7 s on 4 vCPUs (AMD EPYC).", "Our DFT code, r²SCAN single point with band energies, 2 runs (5 atoms, 144 k-points): 4 s (bands at 11 k-points) and 8 s (bands at 77 k-points) on 4 vCPUs (AMD EPYC).", "Together these used 2.1 vCPU-minutes."]}}